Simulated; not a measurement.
{"material": "amorphous B₀.₉Ga₀.₁O₁.₅ on GaN", "family": "amorphous insulators on GaN and silicon carbide", "design": {"channel": "GaN", "host": "B", "guest": "Ga", "share": 0.1, "nitrogen": 0}, "what": "one periodic stack of amorphous B₀.₉Ga₀.₁O₁.₅ and GaN(0001), with two interfaces", "formula": "Ga125B49H18N120O90", "method": "Quenched from the melt with the learned potential PET-MAD, and partly relaxed in r²SCAN with the channel's inner planes held. The barriers use this stack's line-up, HSE06 edges for the channel, and dielectric-dependent PBE0 edges for the vibrating glass. The channel is two mirrored halves, whose backs are capped with hydrogen and face each other across a gap.", "check_against_measurements": {"summary": "Barriers for holes were compared with 18 photoemission values from three groups, mostly of simple oxides on GaN. A change of insulator within one group's values was 0.63 eV off, against 1.03 eV for predicting no change, but among the metal oxides alone it was hardly better than predicting no change. Barriers for electrons failed the same check (1.6 eV off, no better than no change), and oxynitrides, the interface's own dipole and the other properties are unchecked.", "properties": {"barrier for holes": {"bar": "missed, with an error in a change of 0.63 eV, where 0.5 was allowed and predicting no change gives 1.03", "least_change_taken_as_resolved": "0.65 eV"}}, "failed": {"barrier for electrons": "an error in a change of 1.63 eV, against a bar of 0.50 and 1.60 for predicting no change"}}, "known_limit": "Against 12 measured cases on GaN and SiC, ten of this method's conduction edges were within about 0.8 eV, as often high as low. MgO's was about 3 eV too low, and that of an oxide of Al and Ti 1.5 eV too high. So a change in the barrier for electrons between insulators was no better than predicting none.", "caveats": ["By our own rule, a cell is partly crystallised if its cations' strongest Bragg peak is over half a perfect crystal's. Glassy ones have 0.15 to 0.4 of it, and some lie between.", "The hybrid's gaps of these glasses can miss those of real films by about 2 eV either way. Silica's is 9.9 eV against a measured 8.9 (Afanas'ev and Stesmans, 2000), and MgO's barriers on GaN are 2.3 eV for holes and 0.1 for electrons, against a measured 1.2 and 2.8 (Supardan and colleagues, 2019)."], "quench_ps": 13.8, "partly_crystallised": false, "strongest_bragg_peak_of_the_cations": 0.156, "barriers_ev": {"electrons": 3.543, "holes": 2.759}, "r2scan_gap_at_one_k_point_ev": 2.357, "largest_force_left_ev_angstrom": 0.049, "structure_from_learned_potential": {"lattice_angstrom": [[9.567, 5.524, 0.0], [-9.567, 5.524, 0.0], [0.0, 0.0, 49.518]], "sites_fractional": [["Ga", 0.0083, 0.5035, 0.5671], ["Ga", 0.1595, 0.8275, 0.5653], ["Ga", 0.9954, 0.9994, 0.5642], ["Ga", 0.159, 0.3261, 0.5665], ["Ga", 0.3331, 0.6707, 0.5617], ["Ga", 0.3343, 0.167, 0.567], ["Ga", 0.5014, 0.4982, 0.5657], ["Ga", 0.6559, 0.8262, 0.5654], ["Ga", 0.5058, 0.0032, 0.5676], ["Ga", 0.6647, 0.332, 0.5688], ["Ga", 0.8321, 0.6681, 0.569], ["Ga", 0.8264, 0.1643, 0.5647], ["N", 0.1655, 0.6672, 0.5513], ["N", 0.3326, 0.997, 0.5554], ["N", 0.1665, 0.1664, 0.5533], ["N", 0.3287, 0.4952, 0.5549], ["N", 0.4978, 0.8366, 0.5516], ["N", 0.5002, 0.3312, 0.5535], ["N", 0.6671, 0.6653, 0.553], ["N", 0.8249, 0.9945, 0.5531], ["N", 0.664, 0.1704, 0.5527], ["N", 0.8364, 0.5015, 0.5566], ["N", 0.9938, 0.8324, 0.5531], ["N", 0.9973, 0.3301, 0.5536], ["Ga", 0.1656, 0.6667, 0.513], ["Ga", 0.334, 0.9996, 0.515], ["Ga", 0.1673, 0.1669, 0.514], ["Ga", 0.3329, 0.4983, 0.5142], ["Ga", 0.5008, 0.8352, 0.5131], ["Ga", 0.5007, 0.3326, 0.5144], ["Ga", 0.6677, 0.6669, 0.5142], ["Ga", 0.8317, 0.9989, 0.5139], ["Ga", 0.6658, 0.1675, 0.5141], ["Ga", 0.8333, 0.5002, 0.5156], ["Ga", 0.9982, 0.8323, 0.514], ["Ga", 0.9997, 0.3331, 0.5141], ["N", 0.0, 0.5, 0.5012], ["N", 0.1667, 0.8333, 0.5012], ["N", 0.0, 0.0, 0.5012], ["N", 0.1667, 0.3333, 0.5012], ["N", 0.3333, 0.6667, 0.5012], ["N", 0.3333, 0.1667, 0.5012], ["N", 0.5, 0.5, 0.5012], ["N", 0.6667, 0.8333, 0.5012], ["N", 0.5, 0.0, 0.5012], ["N", 0.6667, 0.3333, 0.5012], ["N", 0.8333, 0.6667, 0.5012], ["N", 0.8333, 0.1667, 0.5012], ["Ga", 0.0, 0.5, 0.4617], ["Ga", 0.1667, 0.8333, 0.4617], ["Ga", 0.0, 0.0, 0.4617], ["Ga", 0.1667, 0.3333, 0.4617], ["Ga", 0.3333, 0.6667, 0.4617], ["Ga", 0.3333, 0.1667, 0.4617], ["Ga", 0.5, 0.5, 0.4617], ["Ga", 0.6667, 0.8333, 0.4617], ["Ga", 0.5, 0.0, 0.4617], ["Ga", 0.6667, 0.3333, 0.4617], ["Ga", 0.8333, 0.6667, 0.4617], ["Ga", 0.8333, 0.1667, 0.4617], ["N", 0.1667, 0.6667, 0.4488], ["N", 0.3333, 1.0, 0.4488], ["N", 0.1667, 0.1667, 0.4488], ["N", 0.3333, 0.5, 0.4488], ["N", 0.5, 0.8333, 0.4488], ["N", 0.5, 0.3333, 0.4488], ["N", 0.6667, 0.6667, 0.4488], ["N", 0.8333, 1.0, 0.4488], ["N", 0.6667, 0.1667, 0.4488], ["N", 0.8333, 0.5, 0.4488], ["N", 0.0, 0.8333, 0.4488], ["N", 1.0, 0.3333, 0.4488], ["Ga", 0.1667, 0.6667, 0.4093], ["Ga", 0.3333, 1.0, 0.4093], ["Ga", 0.1667, 0.1667, 0.4093], ["Ga", 0.3333, 0.5, 0.4093], ["Ga", 0.5, 0.8333, 0.4093], ["Ga", 0.5, 0.3333, 0.4093], ["Ga", 0.6667, 0.6667, 0.4093], ["Ga", 0.8333, 1.0, 0.4093], ["Ga", 0.6667, 0.1667, 0.4093], ["Ga", 0.8333, 0.5, 0.4093], ["Ga", 0.0, 0.8333, 0.4093], ["Ga", 1.0, 0.3333, 0.4093], ["N", 0.0, 0.5, 0.3963], ["N", 0.1667, 0.8333, 0.3963], ["N", 0.0, 0.0, 0.3963], ["N", 0.1667, 0.3333, 0.3963], ["N", 0.3333, 0.6667, 0.3963], ["N", 0.3333, 0.1667, 0.3963], ["N", 0.5, 0.5, 0.3963], ["N", 0.6667, 0.8333, 0.3963], ["N", 0.5, 0.0, 0.3963], ["N", 0.6667, 0.3333, 0.3963], ["N", 0.8333, 0.6667, 0.3963], ["N", 0.8333, 0.1667, 0.3963], ["Ga", 0.0, 0.5, 0.3568], ["Ga", 0.1667, 0.8333, 0.3568], ["Ga", 0.0, 0.0, 0.3568], ["Ga", 0.1667, 0.3333, 0.3568], ["Ga", 0.3333, 0.6667, 0.3568], ["Ga", 0.3333, 0.1667, 0.3568], ["Ga", 0.5, 0.5, 0.3568], ["Ga", 0.6667, 0.8333, 0.3568], ["Ga", 0.5, 0.0, 0.3568], ["Ga", 0.6667, 0.3333, 0.3568], ["Ga", 0.8333, 0.6667, 0.3568], ["Ga", 0.8333, 0.1667, 0.3568], ["N", 0.1667, 0.6667, 0.3439], ["N", 0.3333, 1.0, 0.3439], ["N", 0.1667, 0.1667, 0.3439], ["N", 0.3333, 0.5, 0.3439], ["N", 0.5, 0.8333, 0.3439], ["N", 0.5, 0.3333, 0.3439], ["N", 0.6667, 0.6667, 0.3439], ["N", 0.8333, 1.0, 0.3439], ["N", 0.6667, 0.1667, 0.3439], ["N", 0.8333, 0.5, 0.3439], ["N", 0.0, 0.8333, 0.3439], ["N", 1.0, 0.3333, 0.3439], ["H", 0.3333, 1.0, 0.3233], ["H", 0.1667, 0.1667, 0.3233], ["H", 0.3333, 0.5, 0.3233], ["H", 0.5, 0.8333, 0.3233], ["H", 0.6667, 0.6667, 0.3233], ["H", 0.6667, 0.1667, 0.3233], ["H", 0.8333, 0.5, 0.3233], ["H", 0.0, 0.8333, 0.3233], ["H", 1.0, 0.3333, 0.3233], ["Ga", 0.0001, 0.4952, 0.0008], ["Ga", 0.1689, 0.8481, 0.0005], ["Ga", 0.9919, 0.9959, 0.0], ["Ga", 0.1606, 0.3296, 0.0002], ["Ga", 0.3277, 0.6694, 0.9992], ["Ga", 0.3182, 0.1465, 0.0001], ["Ga", 0.4968, 0.4992, 0.9995], ["Ga", 0.6551, 0.824, 0.0004], ["Ga", 0.502, 0.9939, 0.0004], ["Ga", 0.6685, 0.3317, 0.0012], ["Ga", 0.8305, 0.6575, 0.0009], ["Ga", 0.8304, 0.1674, 0.0011], ["N", 0.1632, 0.6731, 0.0118], ["N", 0.3406, 0.9984, 0.0147], ["N", 0.1625, 0.1638, 0.0128], ["N", 0.3292, 0.5013, 0.0119], ["N", 0.4938, 0.8262, 0.0145], ["N", 0.4922, 0.3252, 0.0098], ["N", 0.6661, 0.6634, 0.0132], ["N", 0.8239, 0.9948, 0.0118], ["N", 0.6619, 0.1639, 0.0136], ["N", 0.834, 0.494, 0.0144], ["N", 0.9946, 0.8292, 0.0129], ["N", 0.9972, 0.3289, 0.0147], ["Ga", 0.1667, 0.668, 0.0519], ["Ga", 0.3348, 0.9997, 0.0532], ["Ga", 0.1663, 0.1668, 0.0523], ["Ga", 0.3328, 0.5009, 0.0518], ["Ga", 0.499, 0.8323, 0.0529], ["Ga", 0.4988, 0.3321, 0.0515], ["Ga", 0.6669, 0.6667, 0.0524], ["Ga", 0.8319, 0.9992, 0.0519], ["Ga", 0.6658, 0.1661, 0.0526], ["Ga", 0.834, 0.4993, 0.0531], ["Ga", 0.9994, 0.8325, 0.0524], ["Ga", 0.9998, 0.3328, 0.0531], ["N", 0.0, 0.5, 0.0654], ["N", 0.1667, 0.8333, 0.0654], ["N", 0.0, 0.0, 0.0654], ["N", 0.1667, 0.3333, 0.0654], ["N", 0.3333, 0.6667, 0.0654], ["N", 0.3333, 0.1667, 0.0654], ["N", 0.5, 0.5, 0.0654], ["N", 0.6667, 0.8333, 0.0654], ["N", 0.5, 0.0, 0.0654], ["N", 0.6667, 0.3333, 0.0654], ["N", 0.8333, 0.6667, 0.0654], ["N", 0.8333, 0.1667, 0.0654], ["Ga", 0.0, 0.5, 0.1049], ["Ga", 0.1667, 0.8333, 0.1049], ["Ga", 0.0, 0.0, 0.1049], ["Ga", 0.1667, 0.3333, 0.1049], ["Ga", 0.3333, 0.6667, 0.1049], ["Ga", 0.3333, 0.1667, 0.1049], ["Ga", 0.5, 0.5, 0.1049], ["Ga", 0.6667, 0.8333, 0.1049], ["Ga", 0.5, 0.0, 0.1049], ["Ga", 0.6667, 0.3333, 0.1049], ["Ga", 0.8333, 0.6667, 0.1049], ["Ga", 0.8333, 0.1667, 0.1049], ["N", 0.1667, 0.6667, 0.1178], ["N", 0.3333, 1.0, 0.1178], ["N", 0.1667, 0.1667, 0.1178], ["N", 0.3333, 0.5, 0.1178], ["N", 0.5, 0.8333, 0.1178], ["N", 0.5, 0.3333, 0.1178], ["N", 0.6667, 0.6667, 0.1178], ["N", 0.8333, 1.0, 0.1178], ["N", 0.6667, 0.1667, 0.1178], ["N", 0.8333, 0.5, 0.1178], ["N", 0.0, 0.8333, 0.1178], ["N", 1.0, 0.3333, 0.1178], ["Ga", 0.1667, 0.6667, 0.1573], ["Ga", 0.3333, 1.0, 0.1573], ["Ga", 0.1667, 0.1667, 0.1573], ["Ga", 0.3333, 0.5, 0.1573], ["Ga", 0.5, 0.8333, 0.1573], ["Ga", 0.5, 0.3333, 0.1573], ["Ga", 0.6667, 0.6667, 0.1573], ["Ga", 0.8333, 1.0, 0.1573], ["Ga", 0.6667, 0.1667, 0.1573], ["Ga", 0.8333, 0.5, 0.1573], ["Ga", 0.0, 0.8333, 0.1573], ["Ga", 1.0, 0.3333, 0.1573], ["N", 0.0, 0.5, 0.1703], ["N", 0.1667, 0.8333, 0.1703], ["N", 0.0, 0.0, 0.1703], ["N", 0.1667, 0.3333, 0.1703], ["N", 0.3333, 0.6667, 0.1703], ["N", 0.3333, 0.1667, 0.1703], ["N", 0.5, 0.5, 0.1703], ["N", 0.6667, 0.8333, 0.1703], ["N", 0.5, 0.0, 0.1703], ["N", 0.6667, 0.3333, 0.1703], ["N", 0.8333, 0.6667, 0.1703], ["N", 0.8333, 0.1667, 0.1703], ["Ga", 0.0, 0.5, 0.2098], ["Ga", 0.1667, 0.8333, 0.2098], ["Ga", 0.0, 0.0, 0.2098], ["Ga", 0.1667, 0.3333, 0.2098], ["Ga", 0.3333, 0.6667, 0.2098], ["Ga", 0.3333, 0.1667, 0.2098], ["Ga", 0.5, 0.5, 0.2098], ["Ga", 0.6667, 0.8333, 0.2098], ["Ga", 0.5, 0.0, 0.2098], ["Ga", 0.6667, 0.3333, 0.2098], ["Ga", 0.8333, 0.6667, 0.2098], ["Ga", 0.8333, 0.1667, 0.2098], ["N", 0.1667, 0.6667, 0.2227], ["N", 0.3333, 1.0, 0.2227], ["N", 0.1667, 0.1667, 0.2227], ["N", 0.3333, 0.5, 0.2227], ["N", 0.5, 0.8333, 0.2227], ["N", 0.5, 0.3333, 0.2227], ["N", 0.6667, 0.6667, 0.2227], ["N", 0.8333, 1.0, 0.2227], ["N", 0.6667, 0.1667, 0.2227], ["N", 0.8333, 0.5, 0.2227], ["N", 0.0, 0.8333, 0.2227], ["N", 1.0, 0.3333, 0.2227], ["H", 0.3333, 1.0, 0.2433], ["H", 0.1667, 0.1667, 0.2433], ["H", 0.3333, 0.5, 0.2433], ["H", 0.5, 0.8333, 0.2433], ["H", 0.6667, 0.6667, 0.2433], ["H", 0.6667, 0.1667, 0.2433], ["H", 0.8333, 0.5, 0.2433], ["H", 0.0, 0.8333, 0.2433], ["H", 1.0, 0.3333, 0.2433], ["O", 0.1316, 0.5722, 0.6988], ["B", 0.6644, 0.2876, 0.7016], ["B", 0.1063, 0.9867, 0.9535], ["O", 0.2968, 0.1207, 0.8978], ["B", 0.2025, 0.9889, 0.9057], ["B", 0.7722, 0.4893, 0.6728], ["B", 0.1611, 0.442, 0.7596], ["O", 0.1538, 0.1366, 0.6876], ["O", 0.2235, 0.545, 0.7808], ["O", 0.2355, 0.0949, 0.6469], ["O", 0.1797, 0.7274, 0.926], ["O", 0.5384, 0.7526, 0.8832], ["B", 0.8212, 0.9964, 0.6449], ["O", 0.7077, 0.0094, 0.6389], ["O", 0.437, 0.1067, 0.8623], ["O", 0.8145, 0.1464, 0.6011], ["B", 0.107, 0.8246, 0.6678], ["O", 0.3948, 0.4122, 0.8166], ["B", 0.4607, 0.9113, 0.8264], ["O", 0.6293, 0.6134, 0.643], ["O", 0.9312, 0.4157, 0.8428], ["B", 0.0258, 0.5546, 0.837], ["B", 0.539, 0.1459, 0.6695], ["B", 0.6404, 0.3065, 0.632], ["O", 0.5548, 0.7172, 0.6942], ["O", 0.2237, 0.3031, 0.6534], ["B", 0.4707, 0.7497, 0.6139], ["B", 0.2271, 0.6995, 0.6876], ["B", 0.7609, 0.2539, 0.9517], ["B", 0.1108, 0.5701, 0.7259], ["O", 0.0445, 0.8208, 0.6418], ["O", 0.3323, 0.6875, 0.6003], ["O", 0.4216, 0.6742, 0.7334], ["O", 0.1273, 0.6922, 0.7365], ["O", 0.7749, 0.5038, 0.9235], ["O", 0.8154, 0.1906, 0.9651], ["B", 0.4472, 0.7169, 0.7068], ["O", 0.4957, 0.8414, 0.9239], ["O", 0.9542, 0.9159, 0.8306], ["O", 0.0875, 0.8924, 0.6882], ["O", 0.6597, 0.7834, 0.7485], ["O", 0.6608, 0.3181, 0.6053], ["B", 0.9364, 0.6674, 0.8677], ["B", 0.1272, 0.0176, 0.7008], ["O", 0.0409, 0.487, 0.9653], ["O", 0.9565, 0.1019, 0.641], ["O", 0.2491, 0.9523, 0.614], ["O", 0.5676, 0.3962, 0.843], ["O", 0.9241, 0.203, 0.8561], ["B", 0.6912, 0.0569, 0.6134], ["O", 0.738, 0.2355, 0.9244], ["O", 0.3642, 0.7595, 0.6936], ["B", 0.5263, 0.7526, 0.9105], ["B", 0.7403, 0.7936, 0.7701], ["B", 0.1249, 0.4399, 0.9541], ["O", 0.5239, 0.8761, 0.8059], ["Ga", 0.8379, 0.7247, 0.644], ["Ga", 0.8572, 0.771, 0.8088], ["O", 0.5324, 0.2798, 0.8968], ["Ga", 0.3465, 0.4419, 0.7845], ["B", 0.8963, 0.1008, 0.8757], ["B", 0.5238, 0.6732, 0.7494], ["O", 0.7757, 0.6617, 0.6066], ["B", 0.4494, 0.3363, 0.8268], ["O", 0.065, 0.7449, 0.5978], ["B", 0.424, 0.1711, 0.8852], ["O", 0.7931, 0.8681, 0.6551], ["O", 0.5864, 0.773, 0.6001], ["O", 0.519, 0.9678, 0.9647], ["O", 0.8065, 0.2952, 0.8814], ["B", 0.5449, 0.6455, 0.9508], ["O", 0.5152, 0.5271, 0.9633], ["O", 0.3299, 0.7227, 0.9609], ["O", 0.3341, 0.1904, 0.6035], ["O", 0.4982, 0.5714, 0.7674], ["O", 0.1196, 0.2615, 0.6086], ["O", 0.7232, 0.4187, 0.6486], ["O", 0.8369, 0.1125, 0.8998], ["B", 0.1339, 0.7513, 0.761], ["O", 0.148, 0.3392, 0.9637], ["O", 0.0059, 0.6614, 0.843], ["O", 0.7427, 0.4273, 0.6982], ["O", 0.9924, 0.9846, 0.9636], ["O", 0.5329, 0.1815, 0.6434], ["O", 0.9907, 0.0095, 0.601], ["O", 0.1406, 0.5719, 0.8225], ["B", 0.4105, 0.1001, 0.8356], ["O", 0.573, 0.7713, 0.9648], ["B", 0.632, 0.5883, 0.6157], ["O", 0.0896, 0.5018, 0.5997], ["O", 0.0785, 0.4524, 0.7406], ["O", 0.7782, 0.5364, 0.8657], ["B", 0.6958, 0.5158, 0.8423], ["O", 0.1392, 0.0216, 0.7281], ["O", 0.2003, 0.3457, 0.7615], ["O", 0.4552, 0.8613, 0.852], ["O", 0.7078, 0.8256, 0.7962], ["O", 0.4226, 0.0744, 0.686], ["O", 0.2128, 0.9972, 0.9717], ["O", 0.1869, 0.8752, 0.892], ["B", 0.6138, 0.831, 0.8132], ["B", 0.794, 0.2058, 0.9031], ["B", 0.281, 0.0873, 0.6216], ["O", 0.2544, 0.4902, 0.6279], ["O", 0.106, 0.6788, 0.7849], ["B", 0.118, 0.7421, 0.9027], ["O", 0.2014, 0.5226, 0.9322], ["O", 0.8527, 0.6298, 0.6723], ["O", 0.741, 0.5972, 0.8206], ["O", 0.4128, 0.9985, 0.82], ["B", 0.4841, 0.843, 0.9525], ["O", 0.3864, 0.1951, 0.8223], ["O", 0.9227, 0.9967, 0.8731], ["B", 0.1206, 0.837, 0.6178], ["O", 0.6204, 0.7944, 0.8394], ["O", 0.169, 0.8868, 0.7621], ["O", 0.5204, 0.4974, 0.602], ["Ga", 0.711, 0.4051, 0.8935], ["Ga", 0.5919, 0.7445, 0.6593], ["O", 0.8513, 0.7752, 0.7718], ["O", 0.0026, 0.6393, 0.8905], ["B", 0.2193, 0.9762, 0.7406], ["B", 0.4451, 0.1063, 0.7134], ["B", 0.0144, 0.1204, 0.6159], ["B", 0.8921, 0.3065, 0.8591], ["B", 0.2166, 0.5591, 0.6101], ["O", 0.1161, 0.9702, 0.9269], ["O", 0.353, 0.0215, 0.7323], ["O", 0.5449, 0.6536, 0.9234], ["B", 0.2298, 0.6549, 0.9388], ["O", 0.5606, 0.0035, 0.6028], ["O", 0.9204, 0.7851, 0.8712], ["O", 0.1822, 0.7597, 0.6685], ["B", 0.7743, 0.4963, 0.9499], ["O", 0.8177, 0.6089, 0.9656], ["O", 0.7259, 0.354, 0.9631], ["O", 0.5635, 0.2272, 0.7213], ["B", 0.2025, 0.1764, 0.662], ["B", 0.1575, 0.6019, 0.796], ["B", 0.5353, 0.803, 0.8589], ["O", 0.4597, 0.7551, 0.6404], ["B", 0.9334, 0.8966, 0.8576], ["B", 0.1996, 0.3512, 0.6304], ["O", 0.6679, 0.201, 0.6818]]}, "structure_after_r2scan": {"lattice_angstrom": [[9.567, 5.524, 0.0], [-9.567, 5.524, 0.0], [0.0, 0.0, 49.518]], "sites_fractional": [["Ga", 0.0106, 0.5047, 0.567], ["Ga", 0.1642, 0.8305, 0.5653], ["Ga", 0.9987, 0.001, 0.5646], ["Ga", 0.1632, 0.3278, 0.5666], ["Ga", 0.3361, 0.6725, 0.5622], ["Ga", 0.3382, 0.1696, 0.5672], ["Ga", 0.5061, 0.5001, 0.5666], ["Ga", 0.659, 0.8273, 0.5655], ["Ga", 0.5096, 0.0047, 0.5682], ["Ga", 0.669, 0.3343, 0.5682], ["Ga", 0.8354, 0.6702, 0.5687], ["Ga", 0.8298, 0.1659, 0.5651], ["N", 0.1688, 0.669, 0.5515], ["N", 0.3367, 0.9996, 0.5554], ["N", 0.1697, 0.1678, 0.5534], ["N", 0.333, 0.4975, 0.5554], ["N", 0.5006, 0.8381, 0.5518], ["N", 0.5039, 0.3339, 0.5535], ["N", 0.67, 0.6667, 0.553], ["N", 0.8282, 0.9959, 0.5533], ["N", 0.6672, 0.1712, 0.5528], ["N", 0.8402, 0.5042, 0.5561], ["N", 0.9977, 0.8342, 0.5533], ["N", 0.0007, 0.3318, 0.5538], ["Ga", 0.1661, 0.6669, 0.5131], ["Ga", 0.3347, 0.0002, 0.5151], ["Ga", 0.1677, 0.1671, 0.514], ["Ga", 0.3334, 0.4985, 0.5145], ["Ga", 0.5011, 0.8355, 0.5133], ["Ga", 0.5011, 0.3332, 0.5145], ["Ga", 0.6678, 0.6669, 0.5142], ["Ga", 0.8321, 0.999, 0.5141], ["Ga", 0.666, 0.1674, 0.5141], ["Ga", 0.834, 0.5007, 0.5154], ["Ga", 0.9986, 0.8326, 0.5141], ["Ga", 0.0, 0.3332, 0.5142], ["N", 0.0, 0.5, 0.5012], ["N", 0.1667, 0.8333, 0.5012], ["N", 0.0, 0.0, 0.5012], ["N", 0.1667, 0.3333, 0.5012], ["N", 0.3333, 0.6667, 0.5012], ["N", 0.3333, 0.1667, 0.5012], ["N", 0.5, 0.5, 0.5012], ["N", 0.6667, 0.8333, 0.5012], ["N", 0.5, 0.0, 0.5012], ["N", 0.6667, 0.3333, 0.5012], ["N", 0.8333, 0.6667, 0.5012], ["N", 0.8333, 0.1667, 0.5012], ["Ga", 0.0, 0.5, 0.4617], ["Ga", 0.1667, 0.8333, 0.4617], ["Ga", 0.0, 0.0, 0.4617], ["Ga", 0.1667, 0.3333, 0.4617], ["Ga", 0.3333, 0.6667, 0.4617], ["Ga", 0.3333, 0.1667, 0.4617], ["Ga", 0.5, 0.5, 0.4617], ["Ga", 0.6667, 0.8333, 0.4617], ["Ga", 0.5, 0.0, 0.4617], ["Ga", 0.6667, 0.3333, 0.4617], ["Ga", 0.8333, 0.6667, 0.4617], ["Ga", 0.8333, 0.1667, 0.4617], ["N", 0.1667, 0.6667, 0.4488], ["N", 0.3333, 1.0, 0.4488], ["N", 0.1667, 0.1667, 0.4488], ["N", 0.3333, 0.5, 0.4488], ["N", 0.5, 0.8333, 0.4488], ["N", 0.5, 0.3333, 0.4488], ["N", 0.6667, 0.6667, 0.4488], ["N", 0.8333, 1.0, 0.4488], ["N", 0.6667, 0.1667, 0.4488], ["N", 0.8333, 0.5, 0.4488], ["N", 0.0, 0.8333, 0.4488], ["N", 1.0, 0.3333, 0.4488], ["Ga", 0.1667, 0.6667, 0.4093], ["Ga", 0.3333, 1.0, 0.4093], ["Ga", 0.1667, 0.1667, 0.4093], ["Ga", 0.3333, 0.5, 0.4093], ["Ga", 0.5, 0.8333, 0.4093], ["Ga", 0.5, 0.3333, 0.4093], ["Ga", 0.6667, 0.6667, 0.4093], ["Ga", 0.8333, 1.0, 0.4093], ["Ga", 0.6667, 0.1667, 0.4093], ["Ga", 0.8333, 0.5, 0.4093], ["Ga", 0.0, 0.8333, 0.4093], ["Ga", 1.0, 0.3333, 0.4093], ["N", 0.0, 0.5, 0.3963], ["N", 0.1667, 0.8333, 0.3963], ["N", 0.0, 0.0, 0.3963], ["N", 0.1667, 0.3333, 0.3963], ["N", 0.3333, 0.6667, 0.3963], ["N", 0.3333, 0.1667, 0.3963], ["N", 0.5, 0.5, 0.3963], ["N", 0.6667, 0.8333, 0.3963], ["N", 0.5, 0.0, 0.3963], ["N", 0.6667, 0.3333, 0.3963], ["N", 0.8333, 0.6667, 0.3963], ["N", 0.8333, 0.1667, 0.3963], ["Ga", 0.0, 0.5, 0.3568], ["Ga", 0.1667, 0.8333, 0.3568], ["Ga", 0.0, 0.0, 0.3568], ["Ga", 0.1667, 0.3333, 0.3568], ["Ga", 0.3333, 0.6667, 0.3568], ["Ga", 0.3333, 0.1667, 0.3568], ["Ga", 0.5, 0.5, 0.3568], ["Ga", 0.6667, 0.8333, 0.3568], ["Ga", 0.5, 0.0, 0.3568], ["Ga", 0.6667, 0.3333, 0.3568], ["Ga", 0.8333, 0.6667, 0.3568], ["Ga", 0.8333, 0.1667, 0.3568], ["N", 0.1667, 0.6667, 0.3439], ["N", 0.3333, 1.0, 0.3439], ["N", 0.1667, 0.1667, 0.3439], ["N", 0.3333, 0.5, 0.3439], ["N", 0.5, 0.8333, 0.3439], ["N", 0.5, 0.3333, 0.3439], ["N", 0.6667, 0.6667, 0.3439], ["N", 0.8333, 1.0, 0.3439], ["N", 0.6667, 0.1667, 0.3439], ["N", 0.8333, 0.5, 0.3439], ["N", 0.0, 0.8333, 0.3439], ["N", 1.0, 0.3333, 0.3439], ["H", 0.3333, 1.0, 0.3233], ["H", 0.1667, 0.1667, 0.3233], ["H", 0.3333, 0.5, 0.3233], ["H", 0.5, 0.8333, 0.3233], ["H", 0.6667, 0.6667, 0.3233], ["H", 0.6667, 0.1667, 0.3233], ["H", 0.8333, 0.5, 0.3233], ["H", 0.0, 0.8333, 0.3233], ["H", 1.0, 0.3333, 0.3233], ["Ga", 0.0027, 0.4981, 0.0011], ["Ga", 0.1714, 0.8503, 0.0007], ["Ga", 0.9945, 0.9984, 0.9996], ["Ga", 0.1627, 0.3332, 0.9997], ["Ga", 0.3317, 0.6722, 0.9995], ["Ga", 0.3214, 0.1502, 0.0001], ["Ga", 0.4987, 0.5027, 0.999], ["Ga", 0.659, 0.8274, 0.0008], ["Ga", 0.5043, 0.9965, 0.0009], ["Ga", 0.6709, 0.3345, 0.0006], ["Ga", 0.8314, 0.6591, 0.0008], ["Ga", 0.8322, 0.1705, 0.0002], ["N", 0.1667, 0.6757, 0.012], ["N", 0.3424, 0.0008, 0.0149], ["N", 0.1645, 0.1669, 0.0126], ["N", 0.3314, 0.5032, 0.0121], ["N", 0.4972, 0.8288, 0.0147], ["N", 0.4953, 0.3289, 0.0096], ["N", 0.6679, 0.6656, 0.0133], ["N", 0.8272, 0.9985, 0.0116], ["N", 0.6648, 0.1674, 0.0135], ["N", 0.8357, 0.4963, 0.0143], ["N", 0.9964, 0.8312, 0.0127], ["N", 0.9987, 0.3308, 0.0145], ["Ga", 0.1672, 0.6684, 0.0519], ["Ga", 0.335, 0.0, 0.0533], ["Ga", 0.1663, 0.1674, 0.0521], ["Ga", 0.333, 0.5009, 0.0517], ["Ga", 0.4993, 0.8325, 0.0531], ["Ga", 0.4992, 0.3326, 0.0513], ["Ga", 0.667, 0.6668, 0.0524], ["Ga", 0.8323, 1.0, 0.0518], ["Ga", 0.6664, 0.1667, 0.0525], ["Ga", 0.8341, 0.4995, 0.053], ["Ga", 0.9993, 0.8327, 0.0522], ["Ga", 0.9998, 0.3328, 0.0529], ["N", 0.0, 0.5, 0.0654], ["N", 0.1667, 0.8333, 0.0654], ["N", 0.0, 0.0, 0.0654], ["N", 0.1667, 0.3333, 0.0654], ["N", 0.3333, 0.6667, 0.0654], ["N", 0.3333, 0.1667, 0.0654], ["N", 0.5, 0.5, 0.0654], ["N", 0.6667, 0.8333, 0.0654], ["N", 0.5, 0.0, 0.0654], ["N", 0.6667, 0.3333, 0.0654], ["N", 0.8333, 0.6667, 0.0654], ["N", 0.8333, 0.1667, 0.0654], ["Ga", 0.0, 0.5, 0.1049], ["Ga", 0.1667, 0.8333, 0.1049], ["Ga", 0.0, 0.0, 0.1049], ["Ga", 0.1667, 0.3333, 0.1049], ["Ga", 0.3333, 0.6667, 0.1049], ["Ga", 0.3333, 0.1667, 0.1049], ["Ga", 0.5, 0.5, 0.1049], ["Ga", 0.6667, 0.8333, 0.1049], ["Ga", 0.5, 0.0, 0.1049], ["Ga", 0.6667, 0.3333, 0.1049], ["Ga", 0.8333, 0.6667, 0.1049], ["Ga", 0.8333, 0.1667, 0.1049], ["N", 0.1667, 0.6667, 0.1178], ["N", 0.3333, 1.0, 0.1178], ["N", 0.1667, 0.1667, 0.1178], ["N", 0.3333, 0.5, 0.1178], ["N", 0.5, 0.8333, 0.1178], ["N", 0.5, 0.3333, 0.1178], ["N", 0.6667, 0.6667, 0.1178], ["N", 0.8333, 1.0, 0.1178], ["N", 0.6667, 0.1667, 0.1178], ["N", 0.8333, 0.5, 0.1178], ["N", 0.0, 0.8333, 0.1178], ["N", 1.0, 0.3333, 0.1178], ["Ga", 0.1667, 0.6667, 0.1573], ["Ga", 0.3333, 1.0, 0.1573], ["Ga", 0.1667, 0.1667, 0.1573], ["Ga", 0.3333, 0.5, 0.1573], ["Ga", 0.5, 0.8333, 0.1573], ["Ga", 0.5, 0.3333, 0.1573], ["Ga", 0.6667, 0.6667, 0.1573], ["Ga", 0.8333, 1.0, 0.1573], ["Ga", 0.6667, 0.1667, 0.1573], ["Ga", 0.8333, 0.5, 0.1573], ["Ga", 0.0, 0.8333, 0.1573], ["Ga", 1.0, 0.3333, 0.1573], ["N", 0.0, 0.5, 0.1703], ["N", 0.1667, 0.8333, 0.1703], ["N", 0.0, 0.0, 0.1703], ["N", 0.1667, 0.3333, 0.1703], ["N", 0.3333, 0.6667, 0.1703], ["N", 0.3333, 0.1667, 0.1703], ["N", 0.5, 0.5, 0.1703], ["N", 0.6667, 0.8333, 0.1703], ["N", 0.5, 0.0, 0.1703], ["N", 0.6667, 0.3333, 0.1703], ["N", 0.8333, 0.6667, 0.1703], ["N", 0.8333, 0.1667, 0.1703], ["Ga", 0.0, 0.5, 0.2098], ["Ga", 0.1667, 0.8333, 0.2098], ["Ga", 0.0, 0.0, 0.2098], ["Ga", 0.1667, 0.3333, 0.2098], ["Ga", 0.3333, 0.6667, 0.2098], ["Ga", 0.3333, 0.1667, 0.2098], ["Ga", 0.5, 0.5, 0.2098], ["Ga", 0.6667, 0.8333, 0.2098], ["Ga", 0.5, 0.0, 0.2098], ["Ga", 0.6667, 0.3333, 0.2098], ["Ga", 0.8333, 0.6667, 0.2098], ["Ga", 0.8333, 0.1667, 0.2098], ["N", 0.1667, 0.6667, 0.2227], ["N", 0.3333, 1.0, 0.2227], ["N", 0.1667, 0.1667, 0.2227], ["N", 0.3333, 0.5, 0.2227], ["N", 0.5, 0.8333, 0.2227], ["N", 0.5, 0.3333, 0.2227], ["N", 0.6667, 0.6667, 0.2227], ["N", 0.8333, 1.0, 0.2227], ["N", 0.6667, 0.1667, 0.2227], ["N", 0.8333, 0.5, 0.2227], ["N", 0.0, 0.8333, 0.2227], ["N", 1.0, 0.3333, 0.2227], ["H", 0.3333, 1.0, 0.2433], ["H", 0.1667, 0.1667, 0.2433], ["H", 0.3333, 0.5, 0.2433], ["H", 0.5, 0.8333, 0.2433], ["H", 0.6667, 0.6667, 0.2433], ["H", 0.6667, 0.1667, 0.2433], ["H", 0.8333, 0.5, 0.2433], ["H", 0.0, 0.8333, 0.2433], ["H", 1.0, 0.3333, 0.2433], ["O", 0.1967, 0.6334, 0.6975], ["B", 0.7445, 0.2988, 0.6984], ["B", 0.1178, 0.0021, 0.9533], ["O", 0.3493, 0.1691, 0.9052], ["B", 0.2482, 0.0338, 0.909], ["B", 0.8303, 0.4999, 0.6701], ["B", 0.228, 0.4996, 0.7576], ["O", 0.2013, 0.1659, 0.6895], ["O", 0.2661, 0.586, 0.7815], ["O", 0.2693, 0.1152, 0.6483], ["O", 0.2146, 0.7604, 0.9277], ["O", 0.5815, 0.7906, 0.8836], ["B", 0.8361, 0.0002, 0.6447], ["O", 0.7169, 0.0035, 0.6385], ["O", 0.4794, 0.1641, 0.8673], ["O", 0.8205, 0.149, 0.6015], ["B", 0.1427, 0.8616, 0.6678], ["O", 0.459, 0.4758, 0.8157], ["B", 0.538, 0.9921, 0.8299], ["O", 0.6496, 0.619, 0.6439], ["O", 0.9703, 0.4714, 0.8492], ["B", 0.0659, 0.5993, 0.8384], ["B", 0.5758, 0.1715, 0.67], ["B", 0.6681, 0.3199, 0.6313], ["O", 0.5894, 0.7491, 0.6947], ["O", 0.2387, 0.3137, 0.6532], ["B", 0.4758, 0.7463, 0.6144], ["B", 0.288, 0.7628, 0.6866], ["B", 0.7585, 0.2526, 0.9505], ["B", 0.1708, 0.625, 0.7245], ["O", 0.0702, 0.8438, 0.6425], ["O", 0.3382, 0.6904, 0.6009], ["O", 0.4935, 0.7725, 0.7353], ["O", 0.1809, 0.7426, 0.7361], ["O", 0.8336, 0.514, 0.9246], ["O", 0.8191, 0.1953, 0.9642], ["B", 0.5034, 0.7828, 0.7077], ["O", 0.5126, 0.8555, 0.9244], ["O", 0.0206, 0.9796, 0.8317], ["O", 0.1131, 0.9196, 0.6887], ["O", 0.7307, 0.8735, 0.7507], ["O", 0.676, 0.3267, 0.6044], ["B", 0.9914, 0.725, 0.8683], ["B", 0.1782, 0.0457, 0.702], ["O", 0.0411, 0.4958, 0.9654], ["O", 0.9686, 0.1113, 0.6413], ["O", 0.2728, 0.9706, 0.6144], ["O", 0.6286, 0.4543, 0.8423], ["O", 0.9808, 0.2649, 0.8605], ["B", 0.6983, 0.0561, 0.6137], ["O", 0.7257, 0.2268, 0.9236], ["O", 0.4244, 0.8294, 0.6937], ["B", 0.5512, 0.7745, 0.9105], ["B", 0.8102, 0.8753, 0.772], ["B", 0.1267, 0.4517, 0.954], ["O", 0.607, 0.9656, 0.8094], ["Ga", 0.8603, 0.7328, 0.6439], ["Ga", 0.9208, 0.836, 0.8099], ["O", 0.5702, 0.3585, 0.8975], ["Ga", 0.4155, 0.5184, 0.7845], ["B", 0.9373, 0.1474, 0.8769], ["B", 0.5915, 0.7709, 0.7525], ["O", 0.7901, 0.6689, 0.6066], ["B", 0.5046, 0.3964, 0.8278], ["O", 0.0849, 0.7615, 0.5991], ["B", 0.4678, 0.2326, 0.8897], ["O", 0.814, 0.8739, 0.6546], ["O", 0.5915, 0.7736, 0.6002], ["O", 0.5283, 0.9756, 0.9654], ["O", 0.8251, 0.3244, 0.8824], ["B", 0.5546, 0.6559, 0.9503], ["O", 0.5155, 0.5356, 0.9629], ["O", 0.3447, 0.7261, 0.9617], ["O", 0.3473, 0.2044, 0.6034], ["O", 0.5595, 0.6775, 0.7726], ["O", 0.1295, 0.2684, 0.6088], ["O", 0.7653, 0.4305, 0.6466], ["O", 0.8445, 0.1305, 0.8978], ["B", 0.1899, 0.7957, 0.7614], ["O", 0.1522, 0.352, 0.9634], ["O", 0.0583, 0.7147, 0.8435], ["O", 0.837, 0.4356, 0.6937], ["O", 0.9991, 0.9916, 0.9631], ["O", 0.5576, 0.2038, 0.6443], ["O", 0.0011, 0.0162, 0.6015], ["O", 0.164, 0.5961, 0.8218], ["B", 0.4647, 0.1658, 0.8403], ["O", 0.5886, 0.7838, 0.9646], ["B", 0.6479, 0.594, 0.6164], ["O", 0.092, 0.5097, 0.5999], ["O", 0.1448, 0.5071, 0.7384], ["O", 0.8298, 0.5985, 0.8665], ["B", 0.7527, 0.5782, 0.8423], ["O", 0.2115, 0.0504, 0.7283], ["O", 0.2898, 0.4218, 0.7577], ["O", 0.5262, 0.9329, 0.855], ["O", 0.7827, 0.9059, 0.7987], ["O", 0.4757, 0.1296, 0.6902], ["O", 0.2185, 0.0037, 0.9719], ["O", 0.2438, 0.925, 0.8954], ["B", 0.6882, 0.9092, 0.816], ["B", 0.7966, 0.2195, 0.9022], ["B", 0.3044, 0.105, 0.6221], ["O", 0.252, 0.4958, 0.6292], ["O", 0.1424, 0.7135, 0.7841], ["B", 0.1653, 0.7887, 0.9042], ["O", 0.2019, 0.5359, 0.932], ["O", 0.8896, 0.64, 0.6707], ["O", 0.7994, 0.6624, 0.821], ["O", 0.4889, 0.079, 0.8241], ["B", 0.5007, 0.8533, 0.953], ["O", 0.4289, 0.2537, 0.8273], ["O", 0.9792, 0.0549, 0.874], ["B", 0.1444, 0.8564, 0.6185], ["O", 0.6859, 0.8603, 0.8415], ["O", 0.2503, 0.9352, 0.7645], ["O", 0.5347, 0.5042, 0.6028], ["Ga", 0.7534, 0.4574, 0.8925], ["Ga", 0.6116, 0.7532, 0.6591], ["O", 0.9159, 0.8482, 0.7728], ["O", 0.0514, 0.6919, 0.891], ["B", 0.3003, 0.0259, 0.743], ["B", 0.5249, 0.1567, 0.7167], ["B", 0.0263, 0.1278, 0.6162], ["B", 0.9322, 0.3554, 0.8631], ["B", 0.2181, 0.5643, 0.6106], ["O", 0.1423, 0.0072, 0.9267], ["O", 0.4407, 0.0933, 0.7381], ["O", 0.5588, 0.6673, 0.9229], ["B", 0.2466, 0.6709, 0.9394], ["O", 0.5671, 0.0048, 0.6034], ["O", 0.9815, 0.8458, 0.8721], ["O", 0.2382, 0.8195, 0.6679], ["B", 0.7922, 0.5003, 0.95], ["O", 0.8093, 0.6064, 0.9655], ["O", 0.7275, 0.3554, 0.9624], ["O", 0.6631, 0.254, 0.7213], ["B", 0.2353, 0.1973, 0.6632], ["B", 0.1899, 0.6348, 0.7958], ["B", 0.5956, 0.8615, 0.8608], ["O", 0.4675, 0.7465, 0.6411], ["B", 0.9952, 0.958, 0.8586], ["B", 0.207, 0.3586, 0.6308], ["O", 0.7092, 0.204, 0.6775]]}, "definitions": "The barrier for holes is the channel's valence edge less the insulator's, and that for electrons is the insulator's conduction edge less the channel's. By our own rule, the glass's valence edge passes over one filled level for every 20 anions, which in oxides usually puts it 0.2 to 0.7 eV under the highest, and with nitrogen can put it further. Its conduction edge passes over up to as many empty levels that are spread over fewer than ten atoms.", "run_times": ["r²SCAN and HSE06 on the channel's crystal (4 atoms): 11 s on 16 vCPUs (Intel Xeon).", "melt, quench and vibrations of the glass with PET-MAD, 6 runs (130 atoms): 2,469 to 3,295 s each on 4 vCPUs (AMD EPYC).", "r²SCAN relaxation of the glass in the DFT code, 6 runs (130 atoms): 175 to 1,091 s each on 16 vCPUs (AMD EPYC, Intel Xeon).", "levels of the glass in the DFT code, once with HSE06 and twice with dielectric-dependent PBE0, 6 runs (130 atoms): 273 to 951 s each on 16 vCPUs (AMD EPYC, Intel Xeon).", "melt and quench of the insulator on the channel with PET-MAD, 10 runs (312 atoms): 1,441 to 2,166 s each on 16 vCPUs (AMD EPYC).", "r²SCAN relaxation of the stack in the DFT code, 10 runs (402 atoms): 450 to 1,571 s each on 16 vCPUs (AMD EPYC, Intel Xeon)."]}